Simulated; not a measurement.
{"step": "Ru(CH3C(CH)CHC(CH2)CH3)(dmpd)* → Ru(dmpd)* + CH3C(CH)CHC(CH2)CH3*", "abbreviations": {"dmpd": "2,4-dimethylpentadienyl, C7H11"}, "face": "Ru(0001)", "about": "Part of a network of reactions for the thermal atomic layer deposition of Ru on itself. The slab was cut from the crystal at rev-vdW-DF2's lattice (a = 2.711, c = 4.276 Å), and is 6.4 Å thick, with its lowest 50% of atoms held. In rev-vdW-DF2's tests of this slab with Cl, CO and an adatom, a finer k-mesh than the energies' moved an energy of adsorption by up to 0.01 eV (0.5%), a wider cell (where the site was the same) by 0.01 eV (0.6%), and more held layers by 0.07 eV (3.3%), where the percentages are of those energies' mean size.", "method": "Plane-wave PAW DFT in our DFT code. rev-vdW-DF2 made the structures and vibrations, from starts that learned potentials proposed, and r²SCAN+rVV10, optB88-vdW and RPBE are single points on those structures. optB88-vdW is close kin to rev-vdW-DF2, so their agreement shows little, and RPBE has no dispersion, so it binds large fragments too weakly. A star marks what is adsorbed. Each fragment is alone in its cell on a clean face, where a film that grows is crowded and rough. Energies are electronic, with no zero-point energy unless they say so. The slab is Ru100, with its lowest 50 atoms held, in a cell of 1.59 nm² by 25 Å, with a dipole correction. Its k-mesh is 2×2 shifted for structures and 3×3 shifted for energies, which are extrapolated from a Gaussian smearing of 0.2 eV. Each energy had a search for lower electronic states. rev-vdW-DF2's also tested for a magnet, and the other methods have spin only where it found one. Wavenumbers are with the slab held still, so by the reduced mass the stretch of a bond to one of its atoms is too low, by up to about half where that atom is much the lighter. Reactants and products are each at their lowest found, and apart, from runs that aren't among those timed here. Atoms count as bonded within 1.22 times the sum of their covalent radii plus 0.1 Å, and hollows of different stacking aren't told apart.", "search": "The learned potential PET-MAD began 32 scans, and refined the lowest, which it also tried at 24 other places. Another learned potential climbed from 32 copies of the lowest tops. DFT tried 3 of the lowest paths, and a lower one may exist. Moves between sites and conformers are taken to be faster than the step. One calculator jumped between all these structures, which is the likely cause of any warning on its trajectory's energy.", "known_errors": ["Against 15 barriers of small molecules on Ru, Rh, Ir and NiAl, derived from measurements (three are those of functionals that match molecular beams, one of them RPBE), the mean absolute error was 0.41 eV (46% of the mean size) in rev-vdW-DF2, 0.50 (55%) in r²SCAN+rVV10, 0.35 (39%) in optB88-vdW and 0.16 (18%) in RPBE. On average rev-vdW-DF2 put the 7 from the gas 0.56 eV (77%) too low, the 5 splittings on the surface 0.29 eV (31%) too low and the 3 recombinations 0.28 eV (22%) too high. In rev-vdW-DF2, 29 differences between them of over 0.2 eV (0.87 on average) were 58% off, and 86% had the right sign. So rev-vdW-DF2 missed our pass mark (0.2 eV and 25%, with differences under 50% off and 85% right in sign). RPBE met it. Trends between faces are barely tested. No measured case had a halogen, a precursor or a large ligand, or was on Mo or a silicide.", "In all 26 whole reactions that were checked against tabulated enthalpies (of metal halides, carbonyls and RuO₄), all four methods put the way from the gaseous precursor to the film too far uphill, by a mean 1.6 to 1.9 eV a molecule (47% to 57% of the mean size). Their spread doesn't show this error, and how it's shared among the steps is unknown.", "A random 162 steps were searched again on PET-MAD alone, about three times as hard and from another seed. In rev-vdW-DF2 its top was over 0.1 eV lower (about 14% of a typical barrier) in 24, and that much higher in 11. Only 10 of the lower ones were converged saddles that lead to the products, and those were at most 0.5 eV lower.", "As a test of the program alone, VASP made r²SCAN+rVV10 single points on the same structures for 1099 steps of smaller fragments without spin. Its barriers differed from our DFT code's by a mean 0.004 eV (0.6% of their mean size), and by at most 0.03."], "outcome": "The top is a saddle that was converged on DFT's forces, with a negative curvature along its mode. DFT relaxations from its two sides gave the structures before and after it. Those could stop at 0.05 eV/Å, so either may be a shelf and no true minimum.", "top_above_the_reactants_eV": {"rev-vdW-DF2": 0.51, "r²SCAN+rVV10": 0.46, "optB88-vdW": 0.45, "RPBE": 0.3, "range": "0.21 eV, 49% of their mean size (0.06 eV without RPBE)"}, "reaction_energy_eV": {"rev-vdW-DF2": -0.43, "r²SCAN+rVV10": -0.57, "optB88-vdW": -0.37, "RPBE": -0.68, "range": "0.31 eV, 60% of their mean size (0.20 eV without RPBE)", "signs": "agree"}, "rates": {"about": "By transition-state theory, at kT/h over the highest in free energy of the top and the two sides, with no tunnelling, diffusion or count of equivalent paths. Where two fragments meet, a constant is per site, and is to be multiplied by both coverages. The adsorbate's atoms vibrate harmonically on a rigid slab, with imaginary modes and those under 50 cm⁻¹ raised to that, which understates the entropy of what is loosely bound.", "°C": [200, 300, 400], "forward": {"rev-vdW-DF2_zero_point_change_to_the_top_eV": 0.02, "rev-vdW-DF2_prefactor_over_the_top_at_300_°C_per_s": "5.5e+13", "log10_rate_constant_per_s": {"rev-vdW-DF2": [8.1, 9.1, 9.9], "r²SCAN+rVV10": [8.6, 9.5, 10.2], "optB88-vdW": [8.7, 9.6, 10.3], "RPBE": [10.3, 11.0, 11.4], "range": [2.2, 1.9, 1.5], "range_without_RPBE": [0.6, 0.5, 0.4]}}, "backward": {"rev-vdW-DF2_zero_point_change_to_the_top_eV": 0.02, "rev-vdW-DF2_prefactor_over_the_top_at_300_°C_per_s": "2.6e+13", "log10_rate_constant_per_s": {"rev-vdW-DF2": [3.2, 5.1, 6.4], "r²SCAN+rVV10": [2.2, 4.2, 5.6], "optB88-vdW": [4.4, 6.1, 7.2], "RPBE": [2.7, 4.7, 6.0], "range": [2.2, 1.9, 1.6], "range_without_RPBE": [2.2, 1.9, 1.6]}}}, "in_rev-vdW-DF2": {"apart": {"Ru(CH3C(CH)CHC(CH2)CH3)(dmpd)*": "Ru to 4 Ru; C to 2 Ru (×3); H to 1 Ru; C to 1 Ru (×4)", "Ru(dmpd)*": "Ru to 4 Ru; C to 1 Ru; C to 3 Ru", "CH3C(CH)CHC(CH2)CH3*": "C to 3 Ru; H to 1 Ru (×2); C to 1 Ru (×3); C to 2 Ru"}, "along_the_path": {"before": {"eV_against_the_top_on_the_structures_mesh": -0.12, "parting_Ru1–C20_Å": 2.14, "bonded": "Ru to 3 Ru; C to 3 Ru; C to 1 Ru (×5); C to 2 Ru; H to 1 Ru"}, "top": {"eV_against_the_top_on_the_structures_mesh": 0.0, "parting_Ru1–C20_Å": 2.62, "bonded": "Ru to 3 Ru; C to 3 Ru (×2); C to 1 Ru (×5); H to 1 Ru"}, "after": {"eV_against_the_top_on_the_structures_mesh": -0.12, "parting_Ru1–C20_Å": 3.34, "bonded": "Ru to 4 Ru; C to 3 Ru (×2); C to 1 Ru (×5); H to 1 Ru"}}, "at_the_top": {"bonds_to_the_slab_Å": {"Ru1–Ru(s)": [2.4, 2.44, 2.57], "C2–Ru(s)": [2.22, 2.35, 2.41], "C5–Ru(s)": [2.28], "C20–Ru(s)": [2.04, 2.27, 2.37], "H21–Ru(s)": [2.0], "C22–Ru(s)": [2.22], "C27–Ru(s)": [2.33], "C29–Ru(s)": [2.21], "C30–Ru(s)": [2.22]}, "own_bonds_Å": {"C2–C5": 1.47, "C5–C6": 1.51, "Ru1–C10": 2.52, "C5–C10": 1.44, "Ru1–C12": 2.21, "C10–C12": 1.43, "Ru1–C13": 2.17, "C12–C13": 1.43, "C12–C16": 1.51, "C20–H21": 1.16, "C20–C22": 1.45, "C22–C23": 1.51, "C22–C27": 1.44, "C27–C29": 1.47, "C29–C30": 1.43, "C29–C33": 1.52}, "bader_charge_e": -0.87, "bader_charges_e": {"Ru1": 0.26, "C2": -0.29, "C5": -0.06, "C6": 0.01, "C10": -0.09, "C12": -0.08, "C13": -0.17, "C16": 0.03, "C20": -0.41, "C22": -0.07, "C23": 0.02, "C27": -0.11, "C29": -0.08, "C30": -0.17, "C33": 0.01}, "work_function_eV": {"clean": 5.29, "with_it": 4.01}, "d_band_centre_of_the_bonded_atoms_when_clean_eV": -1.46, "largest_move_of_a_slab_atom_Å": 0.18, "wavenumbers_cm-1": "84i 50 71 78 89 102 114 125 155 159 171 172 179 188 190 193 227 232 236 262 272 296 310 322 327 367 379 392 397 436 467 478 487 531 542 569 621 656 681 737 748 780 796 833 843 861 866 875 902 948 959 973 974 986 997 998 1002 1005 1022 1064 1079 1092 1150 1177 1220 1220 1277 1306 1308 1334 1344 1346 1348 1353 1355 1403 1404 1408 1417 1421 1425 1427 1432 1439 1443 1448 1459 2379 2526 2623 2871 2896 2908 2921 2922 2952 2964 2967 2972 2975 2981 3000 3005 3006 3009 3030 3062 3115", "structure_Å": "Ru1 0.00 0.00 1.84; C2 -0.09 -4.38 1.77; H3 0.89 -4.85 2.07; H4 -0.92 -5.14 1.99; C5 -0.41 -3.09 2.41; C6 -1.78 -2.95 3.02; H7 -2.48 -3.69 2.60; H8 -1.73 -3.11 4.11; H9 -2.22 -1.96 2.84; C10 0.68 -2.23 2.79; H11 1.67 -2.62 2.50; C12 0.77 -1.07 3.62; C13 -0.32 -0.22 3.98; H14 -0.09 0.63 4.62; H15 -1.35 -0.59 4.06; C16 2.17 -0.68 4.04; H17 2.91 -0.89 3.26; H18 2.46 -1.24 4.95; H19 2.22 0.39 4.29; C20 1.18 2.32 1.60; H21 2.06 1.62 1.88; C22 1.35 3.57 2.31; C23 2.55 3.75 3.21; H24 3.40 3.14 2.87; H25 2.87 4.80 3.24; H26 2.29 3.45 4.24; C27 0.41 4.67 2.26; H28 0.83 5.58 2.69; C29 -1.05 4.69 2.25; C30 -1.89 3.53 2.20; H31 -1.47 2.54 2.42; H32 -2.92 3.66 2.55; C33 -1.66 5.94 2.87; H34 -2.70 6.09 2.55; H35 -1.09 6.86 2.61; H36 -1.66 5.84 3.97; Ru(s) -1.50 -0.53 0.04; Ru(s) 1.48 -0.59 -0.01; Ru(s) -0.06 1.85 0.06; Ru(s) -1.41 -5.23 0.02; Ru(s) 1.35 -5.21 0.03; Ru(s) -0.08 -2.85 0.16; Ru(s) 1.35 4.21 0.18; Ru(s) 2.72 1.81 0.00; Ru(s) -1.45 4.20 0.13"}}, "notes": ["Whatever has over nine atoms other than H is in a wider cell than the rest. Each energy is taken against its own cell's clean slab."], "run_times": ["a search for a fragment's poses with the learned potential PET-MAD (136 atoms): 639 s on 16 vCPUs (AMD EPYC).", "a search for a step's saddles with the learned potential PET-MAD (136 atoms): 1,233 s on 16 vCPUs (AMD EPYC).", "rev-vdW-DF2 search for a saddle and its ends in our DFT code, with the learned potential PET-MAD choosing the steps, 2 runs (136 atoms): 834 to 1,241 s each on 16 vCPUs (AMD EPYC).", "rev-vdW-DF2 relaxation of a slab in our DFT code (100 atoms): 82 s on 16 vCPUs (AMD EPYC).", "rev-vdW-DF2 single point on a slab in our DFT code, with a search for lower electronic states, 3 runs (100 to 136 atoms): 47 to 1,144 s each on 16 vCPUs (AMD EPYC).", "r²SCAN+rVV10 single point on a slab in our DFT code, with a search for lower electronic states, 2 runs (100 to 136 atoms): 266 to 326 s each on 16 vCPUs (AMD EPYC).", "optB88-vdW single point on a slab in our DFT code, with a search for lower electronic states, 2 runs (100 to 136 atoms): 78 to 139 s each on 16 vCPUs (AMD EPYC).", "RPBE single point on a slab in our DFT code, with a search for lower electronic states, 2 runs (100 to 136 atoms): 54 to 85 s each on 16 vCPUs (AMD EPYC).", "searches for saddles and their ends with a learned potential, and not DFT (136 atoms): 24 s on one shared H100.", "rev-vdW-DF2 force constants of an adsorbate by finite differences in our DFT code, 6 runs (136 atoms): 1,141 to 1,527 s each on 16 vCPUs (AMD EPYC)."]}